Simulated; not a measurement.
{"formula": "CaZn2(AsO4)2", "space_group": "P-1", "property": "electric field gradients and quadrupole couplings", "method": {"name": "r²SCAN", "program": "dft", "known_error": "In our tests on 74 crystals, 83 quadrupole couplings of various elements lay typically 10% from the measured ones, and within 25% four times in five, though small ones can be far off."}, "notes": ["The gradients are for atoms at rest. Vzz is the tensor's principal value of largest size. A coupling is the size of eQVzz/h, for the isotope's tabulated quadrupole moment Q (Stone, IAEA, INDC(NDS)-0833, 2021). A site's number counts its element's sites in the structure's order.", "The remaining notes are on the crystal's structure and ground state.", "The gap in r²SCAN is typically 20 to 30% too narrow, by our tests."], "caution": "Some of these results are doubtful; see the notes after them.", "structure": {"cell": {"a": 5.171, "b": 8.49, "c": 9.09, "alpha": 112.83, "beta": 101.92, "gamma": 95.42}, "sites": [["Ca", "2i", 0.2285, 0.2291, 0.0621], ["Zn", "2i", 0.1677, 0.4208, 0.7212], ["Zn", "2i", 0.3669, 0.1111, 0.4214], ["As", "2i", 0.1173, 0.7789, 0.6889], ["As", "2i", 0.313, 0.7061, 0.1679], ["O", "2i", 0.021, 0.4007, 0.2965], ["O", "2i", 0.0315, 0.9468, 0.8313], ["O", "2i", 0.0263, 0.3357, 0.8661], ["O", "2i", 0.0678, 0.2237, 0.4934], ["O", "2i", 0.3809, 0.7667, 0.025], ["O", "2i", 0.4353, 0.8747, 0.359], ["O", "2i", 0.4463, 0.5388, 0.1886], ["O", "2i", 0.4471, 0.7851, 0.697]], "relaxed_in": "r²SCAN", "starting_structure": "a guess, made by putting other elements into another crystal's structure, and relaxing or resizing it with learned potentials"}, "values": {"sites": {"Ca": {"Vzz_1e21_V_per_m2": -1.84, "asymmetry": 0.87, "isotope": "43Ca", "quadrupole_coupling_size_MHz": 1.82, "highest_NQR_line_MHz": 0.358}, "Zn1": {"Vzz_1e21_V_per_m2": -3.49, "asymmetry": 0.66, "isotope": "67Zn", "quadrupole_coupling_size_MHz": 10.3, "highest_NQR_line_MHz": 2.88}, "Zn2": {"Vzz_1e21_V_per_m2": 6.3, "asymmetry": 0.38, "isotope": "67Zn", "quadrupole_coupling_size_MHz": 18.6, "highest_NQR_line_MHz": 5.43}, "As1": {"Vzz_1e21_V_per_m2": 4.92, "asymmetry": 0.56, "Vzz_axis": "towards a neighbouring O", "isotope": "75As", "quadrupole_coupling_size_MHz": 37.0, "highest_NQR_line_MHz": 19.4}, "As2": {"Vzz_1e21_V_per_m2": -6.17, "asymmetry": 0.81, "Vzz_axis": "towards a neighbouring O", "isotope": "75As", "quadrupole_coupling_size_MHz": 46.4, "highest_NQR_line_MHz": 25.6}, "O1": {"Vzz_1e21_V_per_m2": 12.4, "asymmetry": 0.46, "isotope": "17O", "quadrupole_coupling_size_MHz": 7.68, "highest_NQR_line_MHz": 2.22}, "O2": {"Vzz_1e21_V_per_m2": 12.7, "asymmetry": 0.12, "isotope": "17O", "quadrupole_coupling_size_MHz": 7.88, "highest_NQR_line_MHz": 2.36}, "O3": {"Vzz_1e21_V_per_m2": 12.0, "asymmetry": 0.54, "isotope": "17O", "quadrupole_coupling_size_MHz": 7.4, "highest_NQR_line_MHz": 2.11}, "O4": {"Vzz_1e21_V_per_m2": 10.9, "asymmetry": 0.72, "isotope": "17O", "quadrupole_coupling_size_MHz": 6.75, "highest_NQR_line_MHz": 1.87}, "O5": {"Vzz_1e21_V_per_m2": 13.6, "asymmetry": 0.1, "isotope": "17O", "quadrupole_coupling_size_MHz": 8.4, "highest_NQR_line_MHz": 2.51}, "O6": {"Vzz_1e21_V_per_m2": 11.0, "asymmetry": 0.73, "isotope": "17O", "quadrupole_coupling_size_MHz": 6.82, "highest_NQR_line_MHz": 1.89}, "O7": {"Vzz_1e21_V_per_m2": 12.8, "asymmetry": 0.55, "isotope": "17O", "quadrupole_coupling_size_MHz": 7.94, "highest_NQR_line_MHz": 2.26}, "O8": {"Vzz_1e21_V_per_m2": 13.2, "asymmetry": 0.44, "isotope": "17O", "quadrupole_coupling_size_MHz": 8.16, "highest_NQR_line_MHz": 2.37}}}, "ground_state": {"method": "r²SCAN", "program": "dft", "energy_above_hull_meV_per_atom": 0, "magnetic_order": "none"}, "notes_on_the_results": {"notes": ["By Löwdin's projections, As1's p orbital along the axis of Vzz holds 0.67 electrons, and the two across it 0.67 each on average; As2's p orbital along the axis of Vzz holds 0.67 electrons, and the two across it 0.67 each on average. These counts move charge from anions to cations, so they compare only between sites with like neighbours, and to about 0.03 electron. In our tests an imbalance of under 0.2 electron followed the gradient poorly.", "Where the asymmetry is near 1, Vzz's sign and axis say little."]}, "run_times": {"this_property": ["r²SCAN single point with electric field gradients (26 atoms, 112 k-points): 14 s on 16 vCPUs (AMD EPYC).", "r²SCAN single point (26 atoms, 112 k-points): 23 s on 16 vCPUs (AMD EPYC).", "Together these used 9.9 vCPU-minutes."]}}